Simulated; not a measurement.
{"formula": "SrCu4S3", "space_group": "Cmcm", "property": "band gap under pressure", "method": {"name": "r²SCAN, from cells of slightly less and more volume with the shape and atoms relaxed, at 0 K", "program": "dft", "known_error": "In our tests of r²SCAN on nine mostly stiff crystals without moments, the gap's dE/d ln V was on average 1.0 eV from the measured one and its dE/dP 7 meV per GPa, though a soft crystal's error per GPa can be many times that."}, "notes": ["The remaining notes are on the crystal's structure and ground state.", "r²SCAN puts Cu's and Ag's filled d levels too high, so such a compound's gap is typically 0.6 to 1.1 eV too narrow, and can close."], "caution": "Some of these results are doubtful; see the notes after them.", "values": {"gap_slope_with_pressure_meV_per_GPa": -43.7, "gap_slope_with_log_volume_eV": 3.12, "least_direct_gap_slope_with_log_volume_eV": 2.2, "hydrostatic_bulk_modulus_GPa": 71.5}, "structure": {"cell": {"a": 3.881, "b": 14.119, "c": 9.963}, "sites": [["Sr", "4c", 0, 0.2443, 0.25], ["Cu", "8f", 0, 0.0018, 0.6263], ["Cu", "8f", 0, 0.4055, 0.5168], ["S", "4c", 0, 0.5666, 0.25], ["S", "8f", 0, 0.1549, 0.5595]], "relaxed_in": "r²SCAN", "starting_structure": "a guess, made by putting other elements into another crystal's structure, and relaxing or resizing it with learned potentials"}, "ground_state": {"method": "r²SCAN", "program": "dft", "energy_above_hull_meV_per_atom": 32, "band_gap_eV": 0.19, "magnetic_order": "none"}, "notes_on_the_results": {"notes": ["With 1% less and more volume (steps of 0.01 in ln V), and the shape and atoms relaxed, the pressure changes by +0.73 and −0.70 GPa, which is a bulk modulus of 71.5 GPa. Each 1% of volume changes a by 0.20%, b by 0.45% and c by 0.35%.", "The r²SCAN gap changes by −31 meV when squeezed and by +31 meV when stretched, so dE/d ln V is 3.12 eV and dE/dP is −43.7 meV per GPa.", "The least direct gap changes by −22 meV when squeezed and by +22 meV when stretched, so its dE/d ln V is 2.20 eV and its dE/dP is −30.8 meV per GPa.", "Its elastic constants didn't settle whether the structure is mechanically stable, and these results are for it with its symmetry kept."]}, "run_times": {"this_property": ["r²SCAN relaxation in a fixed cell, 6 runs (16 atoms, 144 k-points): from 11 s (1 step) to 18 s (5 steps) on 16 vCPUs (AMD EPYC), summing to 90 s.", "r²SCAN single point with band energies, 3 runs (16 atoms, 96 k-points, bands at 100 k-points): 13 to 17 s each on 16 vCPUs (AMD EPYC), summing to 47 s.", "Together these used 37 vCPU-minutes."]}}